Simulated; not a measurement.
{"formula": "BaInGa", "space_group": "P-6m2", "property": "plasma frequency and Fermi velocity", "method": {"name": "r²SCAN", "program": "The DFT code and BoltzTraP2 26.3.1", "known_error": "In our tests on 28 metals, its plasma frequencies missed the measured ones by 13% in the median and were mostly too high, most of all in the magnets Fe and FeSn, at 1.7 and 2.6 times the measured."}, "notes": ["BoltzTraP2 interpolated the bands from 168 irreducible k-points. The sums over the Fermi surface are at 300 K, without spin–orbit coupling. The plasma frequency is Drude's, unscreened. All electrons are taken to have one mean free path λ, which isn't calculated. Correlations that make electrons heavier are left out."], "caution": "The crystal's structure or ground state is in some doubt; see the notes after the results.", "values": {"plasma_frequency_eV": 3.02, "rms_fermi_velocity_1e5_m_per_s": 4.69, "resistivity_times_mean_free_path_1e-16_ohm_m2": 28.4, "lowest_plasma_frequency_eV": 1.75, "highest_plasma_frequency_eV": 3.49, "resistivity_times_mean_free_path_along_best_axis_1e-16_ohm_m2": 22.1, "resistivity_times_mean_free_path_along_worst_axis_1e-16_ohm_m2": 65.8}, "structure": {"cell": {"a": 4.661, "c": 5.209}, "sites": [["Ba", "1a", 0, 0, 0], ["In", "1d", "1/3", "2/3", 0.5], ["Ga", "1f", "2/3", "1/3", 0.5]], "relaxed_in": "r²SCAN", "starting_structure": "a calculated one from the Alexandria database"}, "ground_state": {"method": "r²SCAN", "program": "dft", "energy_above_hull_meV_per_atom": 47, "magnetic_order": "none"}, "notes_on_the_results": {"notes": ["The plasma frequency is 3.49 eV in the ab plane and 1.75 along c, with a root mean square of 3.02. On their own k-mesh, these sums have 0.52 states per eV and atom at the Fermi level.", "The resistivity times λ is 22.1 × 10⁻¹⁶ Ω m² in the ab plane and 65.8 along c, with a harmonic mean of 28.4.", "The remaining notes are on the crystal's structure and ground state.", "Another structure of this formula, one from the Materials Project in space group C2/m, lies 13 meV per atom below the crystal."]}, "run_times": {"this_property": ["r²SCAN single point with band energies, 3 runs (3 atoms, 648 k-points): from 18 s (bands at 70 k-points) to 35 s (bands at 320 k-points) on 4 vCPUs (Intel Xeon), summing to 72 s.", "BoltzTraP2, band interpolation and Boltzmann transport, 2 runs (3 atoms, 4 bands): 7 s (70 irreducible k-points) and 8 s (168 irreducible k-points) on 4 vCPUs (AMD EPYC).", "Together these used 5.8 vCPU-minutes."]}}